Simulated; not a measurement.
{"formula": "TeF4", "space_group": "C2/c", "property": "Bader charges", "method": {"name": "r²SCAN+rVV10, with Bader's analysis of the density", "program": "our DFT code", "known_error": "In our tests on over 100 crystals, our DFT code's and VASP's mean charges of an element differed by 0.01 e in the median, and by about 0.3 e at most, in perchlorates, where our DFT code's match a calculation with all the electrons."}, "notes": ["A Bader charge is not an oxidation state: in a salt it's usually smaller, and in an alloy it also counts how the atoms share the space.", "Our own script averages the atoms' charges, and gives any maximum of the density on a bond between two like atoms of a non-metal or metalloid to those atoms.", "The values leave out spin–orbit coupling.", "The remaining notes are on the crystal's structure and ground state.", "In a crystal of molecules, the gap in r²SCAN+rVV10 was typically 35 to 45% narrower than by G₀W₀ in our tests."], "structure": {"cell": {"a": 8.907, "b": 4.73, "c": 7.606, "beta": 100.12}, "sites": [["Te", "4e", 0, 0.0659, 0.25], ["F", "8f", 0.1136, 0.1542, 0.49], ["F", "8f", 0.1345, 0.3374, 0.1897]], "relaxed_in": "r²SCAN+rVV10", "starting_structure": "a calculated one from the Open Quantum Materials Database"}, "values": {"mean_charges_e": {"Te": 2.78, "F": -0.7}, "mean_basin_volumes_Å3": {"Te": 17.1, "F": 15.1}}, "ground_state": {"method": "r²SCAN+rVV10", "program": "our DFT code", "energy_above_hull_meV_per_atom": 53, "magnetic_order": "none"}, "notes_on_the_results": {"notes": ["The remaining notes are on the crystal's structure and ground state.", "The crystal lies 53 meV per atom above another structure of this formula, a measured one (COD 1533107) in space group P2_12_12_1, whose strongest bonds, judged by their lengths, form chains."]}, "run_times": {"this_property": ["Our DFT code, r²SCAN+rVV10 single point with Bader charges (10 atoms, 288 k-points): 9 s on 16 vCPUs (Intel Xeon)."]}}